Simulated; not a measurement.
{"formula": "GeSi", "space_group": "F-43m", "property": "a dopant's or impurity's charge states, levels and formation energy", "of": {"defect": "Fe on Si's site"}, "series": ["Guests on Si's site in GeSi (F-43m)", "Fe on Si's site in different crystals"], "results": {"r²SCAN": {"method": {"name": "r²SCAN supercell at one k-point, searched from several starting structures in PBEsol, with more supplied afterwards, corrected for its size, and set against HSE06's band edges, with the energies of the states that are stable or nearly so from a larger supercell of 128 atoms at four k-points", "program": "VASP 6.6.1 for the supercells and the alignment of the band edges, and our DFT code for the host's permittivities, gap in HSE06 and competing phases, with our own scripts for the search, the relaxations and the size correction", "known_error": "As it's run here, against 45 measured levels of 3d metals on a site (19 in Si or Ge), this method was 0.21 eV off on average, or 17% of the gap (101% at worst), and mostly too high, where guessing mid-gap is 24% off. Any that it didn't find in the gap (8) count as at its edge. That missed our pass mark, since it often mistook the change from one guest to another. As it's run here, 30 levels of 3d metals were 0.19 eV from measured ones on average, or 22% of their mean depth, and mostly too high. Any that it didn't find in the gap (1) count as at its edge. The tests of the method as it's run here weren't blind: the calculation, and our rules for which values count, were refined after results on those cases had been seen, though nothing was fitted to them. With earlier builds and no larger supercell, a blind test passed our mark on 28 levels of Ti to Cu, nearly all in tetrahedral semiconductors, whose depths were 0.18 eV from measured ones on average (21% of the mean depth), though both in gaps of over 3.5 eV were 0.8 eV too high. Formation energies were checked only for 8 interstitial 3d metals in Si, and were 0.43 eV (16%) from measured ones on average, and mostly too low.", "formation_energies": "They are VASP's, all raised by 0.01 eV, which is our DFT code's difference from it on single points at a charge of −1, each with its own elements. That is because VASP's PAW files here are lighter."}, "values": {"host_band_gap_in_HSE06_eV": 1.09, "stable_charges": [0, -1], "further_charges_may_be_stable": true, "transition_levels": [{"charges": "0/-1", "above_valence_band_eV": 0.5, "below_conduction_band_eV": 0.59}], "formation_energy_with_fermi_level_at_valence_band_top_eV": {"0": 2.99, "-1": 3.49, "-2": 4.62, "-3": 6.29}, "formation_energy_with_fermi_level_in_mid_gap_eV": 2.95, "growth_for_these_energies": {"favours_the_defect": "most", "chemical_potentials_from_elements_at_0_K_eV": {"Fe": -0.84, "Si": 0.0}, "in_equilibrium_with": ["the phases into which the crystal would decompose, in its place", "elemental Si", "solid FeSi₂ from the Materials Project"]}, "unpaired_electrons": {"0": 4, "-1": 5}, "capture_of_a_carrier": {"check_of_the_relaxation_energy": {"method": "r²SCAN in VASP, on its own structures, corrected for each cell's size", "in_the_first_supercell_at_one_k_point_eV": 0.1, "in_128_atoms_with_four_k_points_eV": 0.06, "note": "With those four the defect's level is a partly filled band, which can hide a real Jahn–Teller distortion, so that cell's value may itself be too low."}, "charge_before": 0, "captures": "electron", "zero_phonon_line_eV": 0.59, "relaxation_energy_eV": 0.1, "mean_phonon_energy_meV": 40, "huang_rhys_factor": 2.6, "classical_barrier_to_nonradiative_capture_eV": 0.57, "emission_peak_if_radiative_eV": 0.49, "emission_width_at_300_K_eV": 0.19}}, "bader_charges": {"method": "Bader's partition of r²SCAN's density in our DFT code, on VASP's structures and spins, in units of e. They are usually much smaller than formal charges.", "by_the_cell's_charge": {"0": {"guest": 0.43, "atom_that_it_replaces": 0.35, "nearest_neighbours": [{"element": "Ge", "count": 4, "mean_charge": -0.37, "in_the_perfect_crystal": -0.35}]}, "−1": {"guest": 0.48, "atom_that_it_replaces": 0.35, "nearest_neighbours": [{"element": "Ge", "count": 4, "mean_charge": -0.4, "in_the_perfect_crystal": -0.35}]}}}, "second_code": {"method": "Our DFT code repeated the stable states in r²SCAN as single points on VASP's structures and spins, with its own PAW files and its own energies of the elements. It then searched each for a lower electronic state, with the spin free and the atoms held. The structures, the band edges, any change in a larger supercell and any hydrogen-like estimate are taken from the first calculation, so those aren't checked.", "levels_above_valence_band": {"(0/−1)": {"VASP_eV": 0.5, "dft_eV": 0.5, "difference_as_percent_of_the_gap": -0.7}}, "formation_energy_from_the_elements_in_mid_gap": {"VASP_eV": 2.09, "dft_eV": 2.1, "difference_as_percent": 0.4}, "search_by_charge": {"0": "It found no state more than 0.05 eV lower.", "−1": "It found no state more than 0.05 eV lower."}}}, "HSE06": {"method": {"name": "HSE06 supercell at one k-point, with the atoms relaxed from where r²SCAN left them after a search in PBEsol, and from the structures that were supplied afterwards, and corrected for its size, with r²SCAN's changes of energy in a larger supercell of 128 atoms at four k-points", "program": "Our DFT code, after the semilocal runs in VASP 6.6.1, with our own scripts for the search, the relaxations and the size correction", "known_error": "As it's run here, against 45 measured levels of 3d metals on a site (19 in Si or Ge), this method was 0.18 eV off on average, or 16% of the gap (101% at worst), where guessing mid-gap is 24% off. Any that it didn't find in the gap (7) count as at its edge. That missed our pass mark, since it often mistook the change from one guest to another. As it's run here, 30 levels of 3d metals were 0.18 eV from measured ones on average, or 21% of their mean depth. Any that it didn't find in the gap (5) count as at its edge. The tests of the method as it's run here weren't blind: the calculation, and our rules for which values count, were refined after results on those cases had been seen, though nothing was fitted to them."}, "values": {"host_band_gap_eV": 1.09, "stable_charges": [0, -1, -2], "further_charges_may_be_stable": true, "transition_levels": [{"charges": "0/-1", "above_valence_band_eV": 0.33, "below_conduction_band_eV": 0.77}, {"charges": "-1/-2", "above_valence_band_eV": 0.96, "below_conduction_band_eV": 0.13}], "capture_of_a_carrier": {"check_of_the_relaxation_energy": {"method": "r²SCAN in VASP, on its own structures, corrected for each cell's size", "in_the_first_supercell_at_one_k_point_eV": 0.1, "in_128_atoms_with_four_k_points_eV": 0.06, "note": "With those four the defect's level is a partly filled band, which can hide a real Jahn–Teller distortion, so that cell's value may itself be too low."}, "charge_before": 0, "captures": "electron", "zero_phonon_line_eV": 0.77, "relaxation_energy_eV": 0.12, "mean_phonon_energy_meV": 38, "huang_rhys_factor": 3.1, "classical_barrier_to_nonradiative_capture_eV": 0.89, "emission_peak_if_radiative_eV": 0.65, "emission_width_at_300_K_eV": 0.2}}}, "DD-RSH-CAM": {"method": {"name": "DD-RSH-CAM supercell at one k-point, with the atoms relaxed from where r²SCAN left them after a search in PBEsol, and from the structures that were supplied afterwards, and corrected for its size, with r²SCAN's changes of energy in a larger supercell of 128 atoms at four k-points", "program": "Our DFT code, after the semilocal runs in VASP 6.6.1, with our own scripts for the search, the relaxations and the size correction", "known_error": "As it's run here, against 42 measured levels of 3d metals on a site (19 in Si or Ge), this method was 0.23 eV off on average, or 19% of the gap (89% at worst), where guessing mid-gap is 24% off. Any that it didn't find in the gap (7) count as at its edge. That missed our pass mark, since it often mistook the change from one guest to another. It gave no value for 3 more. As it's run here, 27 levels of 3d metals were 0.44 eV from measured ones on average, or 51% of their mean depth. We count that as a miss. Any that it didn't find in the gap (7) count as at its edge. It gave no value for 3 more, which may be the harder ones. The tests of the method as it's run here weren't blind: the calculation, and our rules for which values count, were refined after results on those cases had been seen, though nothing was fitted to them."}, "values": {"host_band_gap_eV": 1.01, "stable_charges": [0, -1, -2], "further_charges_may_be_stable": true, "transition_levels": [{"charges": "0/-1", "above_valence_band_eV": 0.3, "below_conduction_band_eV": 0.71}, {"charges": "-1/-2", "above_valence_band_eV": 0.94, "below_conduction_band_eV": 0.07}], "capture_of_a_carrier": {"check_of_the_relaxation_energy": {"method": "r²SCAN in VASP, on its own structures, corrected for each cell's size", "in_the_first_supercell_at_one_k_point_eV": 0.1, "in_128_atoms_with_four_k_points_eV": 0.06, "note": "With those four the defect's level is a partly filled band, which can hide a real Jahn–Teller distortion, so that cell's value may itself be too low."}, "charge_before": 0, "captures": "electron", "zero_phonon_line_eV": 0.71, "relaxation_energy_eV": 0.11, "mean_phonon_energy_meV": 37, "huang_rhys_factor": 3.0, "classical_barrier_to_nonradiative_capture_eV": 0.81, "emission_peak_if_radiative_eV": 0.6, "emission_width_at_300_K_eV": 0.19}}}}, "agreement": "The functionals r²SCAN, HSE06 and DD-RSH-CAM agree that this defect can turn negative (an acceptor level), but not on its charges: in r²SCAN it is stable at a charge of 0 and −1; in HSE06 and DD-RSH-CAM at 0, −1 and −2. A level counts here however deep it is, and needn't dope the crystal. Further charges may be stable in each. Of the levels that can be compared, (0/−1) differs most: r²SCAN, HSE06 and DD-RSH-CAM put it 46%, 30% and 30% of the way up their gaps, and differ by 16% of the gap. These results aren't independent: they share the structures that were supplied, the hybrids otherwise start from r²SCAN's structures and spins, or from each other's, and try no other charge, and r²SCAN takes HSE06's band edges.", "formation_energy_from_the_elements_in_mid_gap": {"about": "The guest comes from its element at 0 K, and any atom that it replaces returns to its own, so no compound limits their chemical potentials. The Fermi level is in the middle of HSE06's gap, and each method has its own lowest charge there. The elements have r²SCAN's structures and magnetic orders in each method, but for weak moments and moves worth under 0.05 eV, and any change that r²SCAN found in a larger supercell is added in each. Unless it's noted otherwise, the r²SCAN and rev-vdW-DF2 values are VASP's, shifted by our DFT code's difference from it on single points in r²SCAN. The HSE06 value comes from the same code and supercells as its levels, with no dispersion forces. The rev-vdW-DF2 value comes from single points in VASP on r²SCAN's structures and spins, at each charge within 0.5 eV of the lowest in r²SCAN. HSE06's and rev-vdW-DF2's formation energies haven't been checked against measurements. The charge in mid-gap is −1 in r²SCAN, −1 in HSE06, 0 in rev-vdW-DF2. HSE06's value rests on elemental Fe, and a hybrid is poorly suited to a magnetic metal.", "r²SCAN": {"program": "VASP, shifted towards our DFT code", "charge": -1, "energy_eV": 2.1}, "HSE06": {"program": "our DFT code", "charge": -1, "energy_eV": 1.88, "by_charge_with_fermi_level_at_valence_band_top_eV": {"0": 2.1, "−1": 2.42, "−2": 3.39}}, "rev-vdW-DF2": {"program": "VASP, shifted towards our DFT code", "charge": 0, "energy_eV": 2.25}, "agreement": {"on_the_sign": "they agree", "spread_eV": 0.37, "spread_as_percent_of_the_mean_size": 18}}, "explaining_quantities": {"about": "These are for the first supercell, and the charges that came out stable, except those whose energy is only an estimate. Each functional relaxes from the last one's structure, and stops once it's predicted to gain under 8 meV more (16 in r²SCAN, after its first step), so distances may be a few hundredths of an Å off its own minimum, or still the last one's. One k-point can split bonds that should be equal, by as much as 6% for a soft centre in a narrow gap, and so a splitting of that size doesn't show a real distortion. A guest's move off its site may be false too. Orbitals are Kohn–Sham ones at the supercell's one k-point, which misses the band edges, and count from that functional's own valence-band top with no correction for the cell's charge, so they aren't transition levels. The nearest atoms needn't all be bonded.", "host_band_edges_on_r²SCAN's_structure_with_the_mean_potentials_aligned": {"r²SCAN": {"valence_band_top_eV": 0.0, "conduction_band_bottom_eV": 0.78}, "HSE06": {"valence_band_top_eV": -0.21, "conduction_band_bottom_eV": 0.89}}, "host_static_permittivity_in_r²SCAN_principal_values": [13.0, 13.0, 13.0], "r²SCAN": {"moments_and_shares": "within VASP's atomic spheres", "nearest_atoms_of_the_replaced_atom_Å": {"Ge": [2.4, 2.4, 2.41, 2.4]}, "by_charge": {"0": {"nearest_atoms_Å": {"Ge": [2.39, 2.39, 2.42, 2.42]}, "guest_off_its_site_Å": 0.07, "largest_move_of_a_host_atom_Å": 0.08, "the_cell's_moment_μB": 4, "moment_on_the_guest_μB": 3.24, "highest_filled_orbital": {"eV": -0.12, "percent_on_the_guest": 21}, "lowest_empty_orbital": {"eV": 0.47, "percent_on_the_guest": 18}}, "-1": {"nearest_atoms_Å": {"Ge": [2.39, 2.39, 2.4, 2.4]}, "guest_off_its_site_Å": 0.05, "largest_move_of_a_host_atom_Å": 0.05, "the_cell's_moment_μB": 5, "moment_on_the_guest_μB": 3.42, "highest_filled_orbital": {"eV": 0.33, "percent_on_the_guest": 17}, "lowest_empty_orbital": {"eV": 0.76, "percent_on_the_guest": 74}}}}, "HSE06": {"moments_and_shares": "Hirshfeld's and Voronoi's, in our DFT code", "nearest_atoms_of_the_replaced_atom_Å": {"Ge": [2.4, 2.4, 2.41, 2.4]}, "by_charge": {"0": {"nearest_atoms_Å": {"Ge": [2.41, 2.41, 2.46, 2.46]}, "guest_off_its_site_Å": 0.07, "largest_move_of_a_host_atom_Å": 0.11, "the_cell's_moment_μB": 4, "moment_on_the_guest_μB": 3.56, "highest_filled_orbital": {"eV": -0.21, "percent_on_the_guest": 15}, "lowest_empty_orbital": {"eV": 0.67, "percent_on_the_guest": 13}}, "-1": {"nearest_atoms_Å": {"Ge": [2.41, 2.41, 2.42, 2.42]}, "guest_off_its_site_Å": 0.05, "largest_move_of_a_host_atom_Å": 0.05, "the_cell's_moment_μB": 5, "moment_on_the_guest_μB": 3.76, "highest_filled_orbital": {"eV": 0.21, "percent_on_the_guest": 11}, "lowest_empty_orbital": {"eV": 1.42, "percent_on_the_guest": 41}}, "-2": {"nearest_atoms_Å": {"Ge": [2.37, 2.37, 2.39, 2.39]}, "guest_off_its_site_Å": 0.09, "largest_move_of_a_host_atom_Å": 0.07, "the_cell's_moment_μB": 4, "moment_on_the_guest_μB": 3.4, "highest_filled_orbital": {"eV": 0.43, "percent_on_the_guest": 14}, "lowest_empty_orbital": {"eV": 1.59, "percent_on_the_guest": 3}}}}, "DD-RSH-CAM": {"moments_and_shares": "Hirshfeld's and Voronoi's, in our DFT code", "nearest_atoms_of_the_replaced_atom_Å": {"Ge": [2.4, 2.4, 2.41, 2.4]}, "by_charge": {"0": {"nearest_atoms_Å": {"Ge": [2.44, 2.45, 2.51, 2.51]}, "guest_off_its_site_Å": 0.08, "largest_move_of_a_host_atom_Å": 0.17, "the_cell's_moment_μB": 4, "moment_on_the_guest_μB": 3.92, "highest_filled_orbital": {"eV": -0.21, "percent_on_the_guest": 14}, "lowest_empty_orbital": {"eV": 0.64, "percent_on_the_guest": 10}}, "-1": {"nearest_atoms_Å": {"Ge": [2.45, 2.45, 2.45, 2.45]}, "guest_off_its_site_Å": 0.05, "largest_move_of_a_host_atom_Å": 0.08, "the_cell's_moment_μB": 5, "moment_on_the_guest_μB": 4.09, "highest_filled_orbital": {"eV": 0.18, "percent_on_the_guest": 9}, "lowest_empty_orbital": {"eV": 1.36, "percent_on_the_guest": 32}}, "-2": {"nearest_atoms_Å": {"Ge": [2.41, 2.42, 2.43, 2.43]}, "guest_off_its_site_Å": 0.08, "largest_move_of_a_host_atom_Å": 0.06, "the_cell's_moment_μB": 4, "moment_on_the_guest_μB": 3.72, "highest_filled_orbital": {"eV": 0.36, "percent_on_the_guest": 11}, "lowest_empty_orbital": {"eV": 1.5, "percent_on_the_guest": 1}}}}}, "structure": {"host": {"relaxed_in": "r²SCAN", "relaxed_by": "our DFT code", "cell": {"a": 5.547}, "sites": [["Ge", "4a", 0, 0, 0], ["Si", "4c", 0.25, 0.25, 0.25]], "starting_structure": "a calculated one from the Materials Project"}, "defect_in_r²SCAN": {"supercell_vectors_Å": [[-8.32, 0.0, 8.32], [0.0, 8.32, 8.32], [-8.32, 8.32, 0.0]], "the_16_nearest_atoms_from_the_guest_by_charge_Å": {"0": [["Ge", -1.35, -1.43, -1.35], ["Ge", 1.36, -1.42, 1.36], ["Ge", -1.39, 1.4, 1.41], ["Ge", 1.41, 1.4, -1.39], ["Si", -2.78, 2.72, 0.0], ["Si", 0.0, 2.73, -2.78], ["Si", -2.75, -0.09, 2.77], ["Si", 2.77, -0.09, -2.75], ["Si", -2.76, -0.1, -2.76], ["Si", 2.8, 2.73, 0.02], ["Si", 0.02, 2.73, 2.8], ["Si", 2.77, -0.1, 2.77], ["Si", -2.75, -2.84, 0.0], ["Si", 0.0, -2.84, -2.75], ["Si", 2.76, -2.84, 0.01], ["Si", 0.02, -2.84, 2.76]], "-1": [["Ge", 1.36, -1.42, 1.36], ["Ge", -1.36, -1.43, -1.36], ["Ge", -1.4, 1.34, 1.41], ["Ge", 1.41, 1.34, -1.4], ["Si", 0.03, 2.72, -2.76], ["Si", -2.76, 2.72, 0.03], ["Si", -0.01, 2.72, 2.78], ["Si", 2.78, 2.72, -0.01], ["Si", -2.75, -0.09, -2.75], ["Si", 2.76, -0.09, 2.76], ["Si", -2.77, -0.05, 2.78], ["Si", 2.78, -0.05, -2.77], ["Si", -0.02, -2.81, -2.76], ["Si", -2.76, -2.81, -0.01], ["Si", 0.03, -2.81, 2.76], ["Si", 2.77, -2.81, 0.03]]}}}, "notes": {"on all the methods": ["Charges from 0 to −4 were calculated, in a supercell of 54 atoms whose images lie 11.8 Å apart. There, at one mean-value k-point, away from Γ, VASP relaxed 38 defect structures with PBEsol, and then, with r²SCAN, the best at each charge that the defect held. A relaxation stops, often at its first step in the second functional, once it is predicted to gain under 4 meV more in the first or 8 meV in the second (16 after its first step), and that gain is counted. One that runs out of steps may have up to 50 meV left. The size correction (after Kumagai and Oba) uses a static permittivity of 13.0. Of the structures in PBEsol, 12 began from random distortions, at charges of 0, −1 and −2. Where PBEsol left other forms near the best there, the lowest few were relaxed in r²SCAN too. That stage found no clearly lower state that is counted. After all that, two more structures were supplied, since other runs of ours suggested a lower state or a further stable charge. At −1 and −3 there were two from a separate search of ours for the same defect, in r²SCAN and HSE06, whose moves of the atoms were copied from a wider supercell. Each was relaxed in r²SCAN in the first supercell and, if it was sound there, in the larger one, which decides. That lowered r²SCAN's own state by 0.18 eV at −1 and 0.39 eV at −3. No such find was supplied at other charges, whose changes in the larger supercell stay as they were.", "Only the nearest neighbours are listed, so longer bonds may be left out.", "Every value leaves out spin–orbit coupling, which in r²SCAN narrows the host's gap by 0.06 eV (7%).", "The host was relaxed with its symmetry kept. On a coarser k-mesh that both codes took, VASP's gap with the supercell's PAW files differs from our DFT code's in HSE06 by +0.009 eV (+0.9%), and in DD-RSH-CAM by +0.058 eV (+5.8%). The conduction-band bottom is set by our DFT code's gap, so depths below it from VASP's cells would change by as much against VASP's own.", "DD-RSH-CAM's share of exact exchange comes from the electronic permittivity in r²SCAN, and wasn't made self-consistent. Fitted to the screening in the random-phase approximation on r²SCAN's bands, its inverse range is 1.22 Å⁻¹.", "The search can still miss a lower structure. In 91 settled defects of a random sample, twelve further random starting structures at each charge that they held lowered the least energy at some Fermi level by over 0.1 eV in 11, in r²SCAN's first supercell. The median of those falls was 0.4 eV (17% of the gap), and the largest 1.9 eV. Counting unstable charges too, 27 of 424 states fell by over 0.1 eV. This record's values include no such further random structures.", "To scale any error here, 0.1 eV is 9.1% of this crystal's gap in HSE06. The tests and other runs of ours that the methods' notes cite mostly used earlier builds of the programs."], "on r²SCAN": ["Aligned by the mean electrostatic potential, HSE06's valence-band top lies 0.21 eV below r²SCAN's, and its conduction-band bottom 0.11 eV above r²SCAN's, whose gap is 0.78 eV with the supercell's settings. Unless it is said below, a deep level stays put while those edges move, so its depth changes by that edge's shift.", "With r²SCAN, VASP also relaxed the states that are stable or nearly so in a larger supercell, of 128 atoms whose images lie 15.7 Å apart, and corrected them likewise. That changed their energies by +0.18 eV at 0, −0.02 eV at −1, −0.03 eV at −2 and −0.10 eV at −3. In that cell they and the perfect crystal were last relaxed with four k-points in place of one, which by itself changed their energies by up to 0.08 eV. The results include those changes, while the structures and the relaxation that follows a capture are the first cell's. Any other charge takes the change of the nearest one that was repeated. Counting from the valence-band top, the first cell alone gave (0/−1) at 0.71 eV. A still larger cell might move (0/−1) and the formation energy by up to as much again, either way.", "At a charge of −1, with five unpaired electrons and 84% of the atoms' spin on one Fe, it has 4 Ge at 2.39 Å, where Si had 4 Ge at 2.40 Å. At a charge of 0, with four unpaired electrons and 89% of the atoms' spin on one Fe, it has 4 Ge at 2.39 to 2.42 Å, where Si had 4 Ge at 2.40 Å.", "These energies put the crystal 14 meV per atom above its competing phases of other formulas, which is within the functional's error, so it is taken as level with them, which narrows the chemical potentials' range or fixes them.", "At a charge of 0 the defect can capture an electron from the conduction-band bottom, which frees 0.59 eV. The atoms then move, by 1.2 amu^½ Å in mass-weighted distance, and give 0.10 eV to phonons, so the emission peaks at 0.49 eV. By the forces that set off that motion, the phonons' mean energy is 40 meV, and so the Huang–Rhys factor is 2.6. That makes the band 0.15 eV wide at half its height in the cold, and 0.19 eV at 300 K. The two states' parabolas cross 0.57 eV up, which is the classical barrier to capture without light. Any error in HSE06's gap passes into these energies. Stiff modes rule the phonons' mean energy, so the Huang–Rhys factor is a lower bound. This isn't the light of a transition within Fe's own d or f shells, which wasn't calculated. In our tests of an earlier version of this method in GaN, emission peaks were 0.15 to 0.9 eV too low, or 4 to 26% of its gap.", "Where Fe has a partly filled d or f shell, its levels are less sure, since r²SCAN misplaces such a shell. No run was made at a positive charge, since the search stops where PBEsol shows no level of the defect's own for more holes, so such a state isn't ruled out.", "With the Fermi level at the valence-band top, the formation energy is 9.36 eV at a charge of −4. By these runs that charge is never stable, and in a larger cell the defect may not keep it.", "The chemical potentials rest on energies at 0 K in r²SCAN, by our DFT code, of the elements, the host and any competing phases, each relaxed within its symmetry and searched for lower magnetic states in small cells. Those phases were picked from lists of known and predicted crystals by earlier calculations and learned potentials' estimates, so one may have been missed. Unmeasured cells that seem to be only the host with a little of the guest weren't counted."], "on HSE06": ["Our DFT code then relaxed the perfect cell and 14 of the defect's structures in HSE06, on the same lattice. The perfect cell's atoms hardly moved. The valence-band top is the perfect cell's highest level, moved by HSE06's step from its k-point to the true top, and the gap of 1.1 eV is HSE06's by our DFT code.", "At each structure's end our DFT code searched for a lower electronic state, with the net spin free. The atoms were held in that search, so it can miss a state that is lower only once they have moved. For the states that count it found none more than 0.03 eV lower.", "Last, this hybrid relaxed the defect straight from each supplied structure. At −1 and −3 that gave the state that counts, whose gain on relaxing is from there.", "With r²SCAN, VASP also relaxed the states that are stable or nearly so in a larger supercell, of 128 atoms whose images lie 15.7 Å apart, and corrected them likewise. That changed their energies by +0.18 eV at 0, −0.02 eV at −1, −0.03 eV at −2 and −0.10 eV at −3. In that cell they and the perfect crystal were last relaxed with four k-points in place of one, which by itself changed their energies by up to 0.08 eV. HSE06 wasn't run in that cell, and its energies at those charges are given the same changes. A still larger cell might move a level by up to as much again, either way. Any other charge takes the change of the nearest one that was repeated.", "As the Fermi level rises through the gap, the defect's charge goes from 0 to −1, then −2. (0/−1) lies 0.33 eV above the valence-band top and 0.77 eV below the conduction-band bottom. (−1/−2) lies 0.96 eV above the valence-band top and 0.13 eV below the conduction-band bottom. No positive state was found to be stable in the gap.", "Counting from the valence-band top, the study from r²SCAN's energies, in the same gap, has (0/−1) at 0.50 eV.", "At a charge of −2, with four unpaired electrons and 85% of the atoms' spin on one Fe, it has 4 Ge at 2.38 Å, where Si had 4 Ge at 2.40 Å. At a charge of −1, with five unpaired electrons and 75% of the atoms' spin on one Fe, it has 4 Ge at 2.42 Å, where Si had 4 Ge at 2.40 Å. At a charge of 0, with four unpaired electrons and 85% of the atoms' spin on one Fe, it has 4 Ge at 2.41 to 2.46 Å, where Si had 4 Ge at 2.40 Å.", "In HSE06 some of the charge is in a band at a charge of −4, so that state is left out.", "The defect's own relaxation in HSE06 gained 0.03 eV at 0, 0.02 eV at −1, 0.05 eV at −2 and 0.02 eV at −3.", "At a charge of 0 the defect can capture an electron from the conduction-band bottom, which frees 0.77 eV. The atoms then move, by 1.3 amu^½ Å in mass-weighted distance, and give 0.12 eV to phonons, so the emission peaks at 0.65 eV. By the forces that set off that motion, the phonons' mean energy is 38 meV, and so the Huang–Rhys factor is 3.1. That makes the band 0.16 eV wide at half its height in the cold, and 0.20 eV at 300 K. The two states' parabolas cross 0.89 eV up, which is the classical barrier to capture without light. Any error in HSE06's gap passes into these energies. Stiff modes rule the phonons' mean energy, so the Huang–Rhys factor is a lower bound. This isn't the light of a transition within Fe's own d or f shells, which wasn't calculated. This hybrid's light, as it's calculated here, wasn't checked against measurement.", "Where Fe has a partly filled d or f shell, its levels are less sure, since its starting structures and spins come mostly from semilocal functionals, and a hybrid too can misplace such a shell. No run was made at a positive charge, since the search stops where PBEsol shows no level of the defect's own for more holes, so such a state isn't ruled out. That near the conduction-band bottom, and at so high a charge, (−1/−2) may not lie in the gap at all, given the error of the correction for the cell's size."], "on DD-RSH-CAM": ["Our DFT code then relaxed the perfect cell and 14 of the defect's structures in DD-RSH-CAM, on the same lattice. The perfect cell's atoms hardly moved. The valence-band top is the perfect cell's highest level, moved by DD-RSH-CAM's step from its k-point to the true top, and the gap of 1.0 eV is DD-RSH-CAM's by our DFT code. DD-RSH-CAM's share of exact exchange falls from 100% at short range to 8% at long range, which is the inverse of the crystal's electronic permittivity, and is half way between at 0.4 Å.", "At each structure's end our DFT code searched for a lower electronic state, with the net spin free. The atoms were held in that search, so it can miss a state that is lower only once they have moved. For the states that count it found none more than 0.03 eV lower.", "Last, this hybrid relaxed the defect straight from each supplied structure. At −1 that gave the state that counts, whose gain on relaxing is from there. At −3 that came to no usable end.", "With r²SCAN, VASP also relaxed the states that are stable or nearly so in a larger supercell, of 128 atoms whose images lie 15.7 Å apart, and corrected them likewise. That changed their energies by +0.18 eV at 0, −0.02 eV at −1, −0.03 eV at −2 and −0.10 eV at −3. In that cell they and the perfect crystal were last relaxed with four k-points in place of one, which by itself changed their energies by up to 0.08 eV. DD-RSH-CAM wasn't run in that cell, and its energies at those charges are given the same changes. A still larger cell might move a level by up to as much again, either way. Any other charge takes the change of the nearest one that was repeated.", "As the Fermi level rises through the gap, the defect's charge goes from 0 to −1, then −2. (0/−1) lies 0.30 eV above the valence-band top and 0.71 eV below the conduction-band bottom. (−1/−2) lies 0.94 eV above the valence-band top and 0.07 eV below the conduction-band bottom. No positive state was found to be stable in the gap.", "Counting from the valence-band top, the study from r²SCAN's energies, in HSE06's gap of 1.1 eV, has (0/−1) at 0.50 eV. That puts (0/−1) 0.59 eV below HSE06's conduction-band bottom.", "At a charge of −2, with four unpaired electrons and 93% of the atoms' spin on one Fe, it has 4 Ge at 2.42 Å, where Si had 4 Ge at 2.40 Å. At a charge of −1, with five unpaired electrons and 82% of the atoms' spin on one Fe, it has 4 Ge at 2.45 Å, where Si had 4 Ge at 2.40 Å. At a charge of 0, with four unpaired electrons and 94% of the atoms' spin on one Fe, it has 4 Ge at 2.44 to 2.51 Å, where Si had 4 Ge at 2.40 Å.", "In DD-RSH-CAM some of the charge is in a band at a charge of −3 and −4, so those are left out.", "The defect's own relaxation in DD-RSH-CAM gained 0.11 eV at 0, 0.05 eV at −1 and 0.14 eV at −2.", "At a charge of 0 the defect can capture an electron from the conduction-band bottom, which frees 0.71 eV. The atoms then move, by 1.5 amu^½ Å in mass-weighted distance, and give 0.11 eV to phonons, so the emission peaks at 0.60 eV. By the forces that set off that motion, the phonons' mean energy is 37 meV, and so the Huang–Rhys factor is 3.0. That makes the band 0.15 eV wide at half its height in the cold, and 0.19 eV at 300 K. The two states' parabolas cross 0.81 eV up, which is the classical barrier to capture without light. Any error in DD-RSH-CAM's gap passes into these energies. Stiff modes rule the phonons' mean energy, so the Huang–Rhys factor is a lower bound. This isn't the light of a transition within Fe's own d or f shells, which wasn't calculated. This hybrid's light, as it's calculated here, wasn't checked against measurement.", "Where Fe has a partly filled d or f shell, its levels are less sure, since its starting structures and spins come mostly from semilocal functionals, and a hybrid too can misplace such a shell. No run was made at a positive charge, since the search stops where PBEsol shows no level of the defect's own for more holes, so such a state isn't ruled out. That near the conduction-band bottom, and at so high a charge, (−1/−2) may not lie in the gap at all, given the error of the correction for the cell's size."]}, "run_times": ["HSE06 single point, with a search for lower states, in our DFT code (54 atoms): 17 s on one H200.", "HSE06 relaxation, with a search for lower states, in our DFT code, 12 runs (54 atoms): 9 to 54 s each on one H200.", "HSE06 band edges of the host in our DFT code (2 atoms): 6 s on 16 vCPUs (AMD EPYC).", "HSE06 relaxation, with a search for lower states, in our DFT code, 3 runs (54 atoms): 22 to 25 s each on one H100.", "DD-RSH-CAM single point, with a search for lower states, in our DFT code, 2 runs (54 atoms): 19 to 28 s each on one H100.", "DD-RSH-CAM relaxation, with a search for lower states, in our DFT code, 12 runs (54 atoms): 12 to 132 s each on one H200.", "DD-RSH-CAM band edges of the host in our DFT code (2 atoms): 13 s on 16 vCPUs (AMD EPYC).", "DD-RSH-CAM relaxation, with a search for lower states, in our DFT code, 3 runs (54 atoms): 56 to 93 s each on one H100.", "HSE06 single point, with a search for lower states, in our DFT code (54 atoms): 15 s on one H100.", "HSE06 single point of a reference in our DFT code, 2 runs (1 to 2 atoms): 7 to 43 s each on 8 vCPUs (AMD EPYC).", "r²SCAN single point, with a search for lower states, in our DFT code, 3 runs (54 atoms): 86 to 284 s each on 8 vCPUs (AMD EPYC, AMD EPYC 9755, Intel Xeon).", "r²SCAN single point of a reference in our DFT code, 2 runs (1 to 2 atoms): 3 to 4 s each on 8 vCPUs (AMD EPYC)."]}